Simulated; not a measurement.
{"property": "binding energies and charge levels of a defect pair", "host": "4H-SiC", "formula": "SiC", "space_group": "P6_3mc", "defect": "As on a site of Si next to Ga on a site of Si", "symbol": "As_Si–Ga_Si", "method": "The defects' values and the gaps are calculated by DFT, and not measured. The main ones are the hybrid HSE06's, with r²SCAN's beside them where those were obtained. The program is the DFT code, a plane-wave PAW code, at 420 eV, with one mean-value k-point in each supercell. In every functional the cell is held at r²SCAN's lattice, and the host's sites and the distances between them are r²SCAN's. At each charge r²SCAN relaxed many starts in the small cell (sites, bonds made or broken, spins and random moves), and the best of those in the main cell. HSE06 then relaxed the best few at the charges that might be stable, with further starts where a carrier might settle on one atom. In the main cell the lowest states' energies add r²SCAN's change from that k-point to a 2×2×2 mesh. Charged cells have Kumagai and Oba's correction (Phys. Rev. B 89, 195205), by our own code, with the static permittivity. Band edges are the perfect crystal's in the same functional, a hybrid's from a coarse mesh plus r²SCAN's change to a fine one, and they aren't shifted to the measured gap. As a check of the size, r²SCAN's lowest structures were relaxed again in the large cell. There is no spin–orbit coupling, dispersion term or vibrational energy. Each run's spin is collinear and fixed. Open shells with no net spin were tried only on dangling bonds in a covalent crystal, or where some moments had turned over by themselves. Holes on separate anions were mostly tried only with parallel spins, so their net spin is undecided.", "known_error": "Against 60 measured levels of pairs, most of them in Si and none a deep one in an oxide, this method's HSE06 missed by 0.09 eV on average and by at most 0.42, so close levels or spins may be in the wrong order, and 14 of the 60 came out metastable or at or beyond a band's edge. Against 18 measured binding energies HSE06 missed by 0.21 eV on average and by at most 0.74, nearly always binding too strongly. Other functionals' values weren't checked against measurements. Levels in wide-gap oxides and nitrides are probably less sure, since they move with the share of exact exchange. The large cell moved about 95% of r²SCAN's levels and bindings by 0.09 eV or less, though it tends to move a layered host's further. Searching 61 defects again, with three times the random moves, found a lower state in HSE06 for 5 of them, by 0.2 to 0.5 eV, and at 7 of 183 stable charges.", "definitions": "The two parts are nearest neighbours of their kinds of site, and an interstitial lies beside its partner or on an atom beside it. A binding energy is the separate parts' energy less the pair's, so it's positive where they attract. At a fixed charge the parts share it in the cheapest way that their counted states allow, which may leave a hole (h⁺) or an electron (e⁻) to the crystal. At a given Fermi level each has its own stable charge, and electrons come and go at that level. A neutral defect is the lowest of its neutral state and its charged ones with their carriers given to the crystal, at the band's edge or self-trapped. Each charge has the lowest sites, shape and spin that were found for it, so a level may join states on unlike sites. Levels are thermodynamic. Stable charges, structures and unlabelled values are HSE06's. A level at or just beyond an edge is of a localised state, and may lie inside the real gap, above all where HSE06's is too narrow. Another functional's values are for the same charges, from its own valence band, and may lie outside its own gap. They're left out where no such state was obtained in it, or its lowest isn't counted. A state isn't counted if a carrier has over 30% of its weight spread on the far half of the atoms, so shallow, hydrogen-like levels are missing, and such a donor or acceptor shows as charged across the gap. Nor is one in which the host breaks down at an extreme charge, by joining its anions with more holes than the parts bring or by further atoms leaving their sites, though most that have a milder charge's shape do count, as do most pairs with v_O at +2. Such states weren't searched in full. A state's energy is its cell's less the perfect cell's, with its electrons exchanged at the valence band's top and no reservoir for its atoms. Its nearest atoms are in Å from its middle. An atom's moment is the spin in its share of the cell, which can be a neighbour's dangling bond's. A small v is a vacancy.", "notes_with_values_in_HSE06_unless_they_name_another_method": [], "band_gap_eV": {"HSE06": 3.14, "r2SCAN": 2.6}, "binding_energies": {"at_fixed_charge": [{"reaction": "As_Si(+1) + Ga_Si(-1) → As_Si–Ga_Si(0)", "binding_eV": {"HSE06": 0.46, "r2SCAN": 0.46, "r2SCAN_in_the_large_cell": 0.44}}], "by_fermi_level_in_HSE06": [{"fermi_level": "the valence band's top", "reaction": "As_Si(+1) + Ga_Si(0) + e⁻ → As_Si–Ga_Si(0)", "binding_eV": {"HSE06": 0.23}}, {"fermi_level": "mid-gap", "reaction": "As_Si(+1) + Ga_Si(-1) → As_Si–Ga_Si(0)", "binding_eV": {"HSE06": 0.46}}, {"fermi_level": "the conduction band's bottom", "reaction": "As_Si(+1) + Ga_Si(-1) → As_Si–Ga_Si(0)", "binding_eV": {"HSE06": 0.46}}], "between_neutral_defects_in_HSE06": {"binding_eV": {"HSE06": 3.37}, "with_their_carriers_in_the_crystal": ["As_Si(+1)"]}}, "stable_charges_in_HSE06": [0], "charge_transition_levels": [], "parts_alone": {"As_Si": {"stable_charges_in_HSE06": [1], "charge_transition_levels": []}, "Ga_Si": {"stable_charges_in_HSE06": [0, -1], "charge_transition_levels": [{"transition": "(0/-1)", "above_valence_band_eV": {"HSE06": 0.23, "r2SCAN": 0.11}, "below_conduction_band_in_HSE06_eV": 2.91}]}}, "states": [{"method": "HSE06, with r²SCAN's change to the finer mesh in its energy", "charge": 1, "stable_for_fermi_levels_eV": null, "net_spin_μB": 1, "structure": "One As lies on a 4-fold site of Si, with 4 C at 1.89 to 1.92 Å. One Ga lies on a 4-fold site of Si, with 4 C at 1.98 to 2.05 Å. Those two atoms are 3.10 Å apart. Its largest moments, in μB, are 0.23 on C.", "energy_eV": {"HSE06": -7364.408}, "of_which_Kumagai_Oba_correction_eV": 0.233}, {"method": "HSE06, with r²SCAN's change to the finer mesh in its energy", "charge": 0, "stable_for_fermi_levels_eV": [0.0, 3.14], "net_spin_μB": 0, "structure": "One As lies on a 4-fold site of Si, with 4 C at 1.88 to 1.92 Å. One Ga lies on a 4-fold site of Si, with 4 C at 1.99 to 2.01 Å. Those two atoms are 3.12 Å apart.", "energy_eV": {"HSE06": -7364.538}, "of_which_Kumagai_Oba_correction_eV": 0, "nearest_atoms": ["As 0.00 -0.91 -1.27", "Ga 0.00 0.91 1.27", "C 0.00 -0.99 0.61", "C 0.00 -2.71 -1.93", "C -1.56 0.01 -1.91", "C 1.56 0.01 -1.91", "C 0.00 0.88 3.26", "C -1.63 1.82 0.58", "C 1.63 1.82 0.58"], "next_state_found": {"method": "HSE06, with r²SCAN's change to the finer mesh in its energy", "higher_by_eV": {"HSE06": 0.05}, "net_spin_μB": 0, "structure": "One As lies on a 4-fold site of Si, with 4 C at 1.89 to 1.93 Å. One Ga lies on a 4-fold site of Si, with 4 C at 1.99 to 2.01 Å. Those two atoms are 3.12 Å apart."}}], "search": {"charges_tried": [-2, -1, 0, 1, 2], "r2SCAN_relaxations_in_the_small_cell": 299, "r2SCAN_relaxations_in_the_main_cell": 13, "HSE06_relaxations": 5}, "host_crystal": {"lattice": "relaxed in r²SCAN", "primitive_cell_Å": ["3.0775 0.0000 0.0000", "-1.5388 2.6652 0.0000", "0.0000 0.0000 10.0765"], "atoms_Å": ["Si 0.0000 0.0000 10.0762", "Si 0.0000 0.0000 5.0380", "Si 0.0000 1.7768 2.5194", "Si 1.5388 0.8884 7.5577", "C 0.0000 0.0000 1.8885", "C 0.0000 0.0000 6.9268", "C 0.0000 1.7768 4.4143", "C 1.5388 0.8884 9.4526"], "static_permittivity_in_r2SCAN_xx_yy_zz": [9.7, 9.7, 10.4], "supercells": {"small": {"atoms": 96, "nearest_image_Å": 10.7}, "main": {"atoms": 160, "nearest_image_Å": 12.3, "matrix": [[0, 4, 0], [2, -1, -1], [-5, -2, 0]], "k_point": [0.188, 0.145, 0.25]}, "large": {"atoms": 320, "nearest_image_Å": 15.9}}}, "run_times": ["search of many r²SCAN relaxations, four at a time, in the small cell, 9 runs (96 atoms): 500 to 1,573 s each on 16 vCPUs (AMD EPYC).", "r²SCAN relaxation, in the main cell, 14 runs: 28 to 86 s each on 8 vCPUs (AMD EPYC, Intel Xeon).", "HSE06 band edges, in the primitive cell (8 atoms): 8 s on 32 vCPUs (AMD EPYC).", "r²SCAN band edges, in the primitive cell, 2 runs (8 atoms): 6 to 10 s each on 32 vCPUs (AMD EPYC).", "HSE06 relaxation, in the main cell, 6 runs: 5 to 11 s each on one H100.", "r²SCAN single point, in the main cell on 2×2×2 k-points, 11 runs: 35 to 85 s each on 16 vCPUs (AMD EPYC).", "r²SCAN single point, in the main cell, 5 runs: 22 to 61 s each on 8 vCPUs (AMD EPYC).", "r²SCAN relaxation, in the large cell: 31 s on 32 vCPUs (AMD EPYC).", "r²SCAN relaxation, in the large cell, 2 runs: 5 to 7 s each on one H100."]}